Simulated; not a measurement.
{"formula": "YCuO3", "space_group": "Pnma", "property": "surface energy and band edges", "of": {"face": "(1 0 0)", "termination": "2 O, with Y at 0.32 Å beneath it as cut"}, "method": {"name": "r²SCAN on a slab, with HSE06 for the band edges that are marked so", "program": "dft", "known_error": "In our tests on ten faces, ionisation energies were on average 0.4 eV off in HSE06 and 0.8 in r²SCAN, and up to 1.1 and 1.7 too low (MgO), and seven faces' affinities 0.3 and 0.4 eV off on average, and up to 0.9 and 1.2; the surface energy is untested."}, "notes": ["The cut breaks 16.6 Y–O (2.31 to 2.48 Å) and 11.1 Cu–O (2.43 Å) bonds per nm², for the two new faces together.", "The slab is bare and stoichiometric. A learned potential (PET-OMat) chose its cut and starting positions, from which r²SCAN relaxed it, with its middle held. A reconstruction may have been missed."], "caution": "The crystal's structure or ground state is in some doubt; see the notes after the results.", "values": {"surface_energy_J_per_m2": 1.17, "ionisation_energy_eV": 6.14, "electron_affinity_eV": 5.67, "ionisation_energy_hse06_eV": 6.94, "electron_affinity_hse06_eV": 5.3, "gap_at_face_eV": 0.47, "tensile_surface_stress_averaged_over_directions_N_per_m": -0.4, "outer_atoms_move_out_from_slab_middle_A": {"O": -0.12}}, "structure": {"cell": {"a": 6.22, "b": 6.959, "c": 5.199}, "sites": [["Y", "4c", 0.1039, 0.25, 0.4757], ["Cu", "4a", 0, 0, 0], ["O", "4c", 0.4555, 0.25, 0.6192], ["O", "8d", 0.155, 0.5495, 0.7074]], "relaxed_in": "r²SCAN", "starting_structure": "a calculated one from the Materials Project", "slab": {"atoms": 60, "thickness_A": 18.7, "surface_cell": {"a": 5.2, "b": 6.96, "gamma": 90.0}}}, "ground_state": {"method": "r²SCAN", "program": "dft", "energy_above_hull_meV_per_atom": 31, "magnetic_order": "none"}, "notes_on_the_results": {"notes": ["The remaining notes are on the crystal's structure and ground state.", "Another structure of this formula, one from Alexandria in space group Pbcm, lies 23 meV per atom below the crystal.", "In r²SCAN, a gap as narrow as this crystal's is often half the real one, or less."]}, "run_times": {"this_property": ["The learned potential PET-OMat, first guess at the structure, which DFT may not use (20 atoms): 8 s on 4 vCPUs (AMD EPYC).", "The learned potential PET-OMat, screening and relaxations of candidate slabs, 3 runs (at most 128 atoms): from 2.2 min (1 face) to 6.3 min (13 faces) on 16 vCPUs, summing to 13 min.", "r²SCAN relaxation in a fixed cell, 9 runs (cell with vacuum): from 25 s (40 atoms, 20 k-points, 5 steps) to 4.9 min (120 atoms, 24 k-points, 6 steps) on 16 vCPUs (AMD EPYC), summing to 17 min.", "r²SCAN single point, 18 runs: from 12 s (40 atoms, 75 k-points) to 5.4 min (120 atoms, 54 k-points, cell with vacuum) on 16 vCPUs (AMD EPYC), summing to 28 min.", "r²SCAN single point, 4 runs: from 18 s (20 atoms, 150 k-points) to 42 s (40 atoms, 12 k-points, cell with vacuum) on 4 vCPUs (AMD EPYC), summing to 1.8 min.", "r²SCAN single point with band energies, 3 runs (cell with vacuum): from 71 s (60 atoms, 30 k-points, bands at 22 k-points) to 4.2 min (120 atoms, 15 k-points, bands at 17 k-points) on 16 vCPUs (AMD EPYC), summing to 7.7 min.", "r²SCAN single point with band energies, 2 runs (20 atoms, bands at 1 k-point): 17 s (90 k-points) and 19 s (108 k-points) on 4 vCPUs (AMD EPYC).", "HSE06 single point with band energies (20 atoms, 90 k-points, bands at 2 k-points): 37 s on 16 vCPUs (AMD EPYC).", "HSE06 single point, 4 runs (cell with vacuum): from 1.7 min (40 atoms, 12 k-points) to 16 min (80 atoms, 8 k-points) on 16 vCPUs (AMD EPYC), summing to 27 min.", "Together these used 25 vCPU-hours.", "These runs were for 5 cuts of its faces together."]}}